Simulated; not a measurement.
{"formula": "Ba2Cu2US5", "space_group": "C2/m", "property": "Raman spectrum", "method": {"name": "harmonic modes at Γ, from force constants by displacements in r²SCAN", "program": "The DFT code, with our own scripts for the modes and their symmetries", "known_error": "In our tests on 11 magnets with a gap, ten of them with a U, half of 62 measured Raman lines were met within 1.2%, and nine in ten within 3.8%."}, "notes": ["Only a few kinds of bond are examined in naming a mode's motion, so it may also stretch others.", "Scattering by magnons is left out.", "The vibrations are calculated without spin–orbit coupling, which can shift them with such heavy atoms.", "The remaining notes are on the crystal's structure and ground state.", "A partly filled 5f shell has several states in r²SCAN, and a calculation can end in one that is up to 0.1 eV per atom above the lowest, with another gap and another ranking of the magnetic orders.", "The ground state's moments on uranium are the spins alone, without the orbital moments that spin–orbit coupling brings. The real moments on uranium, and their order, may be quite different, or they may vanish.", "r²SCAN puts the filled 5f levels of uranium too high and the empty ones too low, so the real gap may be much wider than r²SCAN's.", "r²SCAN can choose the wrong magnetic order, or give one to a crystal that really has none."], "caution": "The crystal's structure or ground state is in some doubt; see the notes after the results.", "values": {"lines_allowed_by_symmetry": 12, "strongest_line_cm-1": null, "strongest_line_percent_of_area": null, "strongest_line_efficiency_1e-9_per_cm_per_sr": null, "total_efficiency_1e-9_per_cm_per_sr": null, "lines": [{"frequency_cm-1": 66, "symmetry": "Ag", "kinetic_energy_and_motion": "Ba 79%, Cu 16%"}, {"frequency_cm-1": 73, "symmetry": "Bg", "kinetic_energy_and_motion": "Ba 57%, Cu 36%"}, {"frequency_cm-1": 89, "symmetry": "Bg", "kinetic_energy_and_motion": "Cu 54%, Ba 42%"}, {"frequency_cm-1": 94, "symmetry": "Ag", "kinetic_energy_and_motion": "Ba 51%, Cu 40%"}, {"frequency_cm-1": 108, "symmetry": "Ag", "kinetic_energy_and_motion": "Ba 63%, Cu 32%"}, {"frequency_cm-1": 155, "symmetry": "Ag", "kinetic_energy_and_motion": "Cu 91%"}, {"frequency_cm-1": 193, "symmetry": "Bg", "kinetic_energy_and_motion": "S 100%"}, {"frequency_cm-1": 198, "symmetry": "Ag", "kinetic_energy_and_motion": "S 86%; stretches Cu–S"}, {"frequency_cm-1": 227, "symmetry": "Bg", "kinetic_energy_and_motion": "S 90%; stretches Cu–S"}, {"frequency_cm-1": 231, "symmetry": "Ag", "kinetic_energy_and_motion": "S 98%"}, {"frequency_cm-1": 257, "symmetry": "Ag", "kinetic_energy_and_motion": "S 93%; stretches Cu–S"}, {"frequency_cm-1": 301, "symmetry": "Ag", "kinetic_energy_and_motion": "S 100%"}], "optical_modes_by_where_symmetry_allows_them": {"Raman": "8Ag + 4Bg", "infrared": "5Au + 10Bu"}}, "structure": {"cell": {"a": 13.632, "b": 4.087, "c": 9.367, "beta": 115.99}, "sites": [["Ba", "4i", 0.1765, 0, 0.6991], ["Cu", "4i", 0.4474, 0, 0.7022], ["U", "2a", 0, 0, 0], ["S", "2d", 0, 0.5, 0.5], ["S", "4i", 0.1433, 0, 0.3071], ["S", "4i", 0.3888, 0, 0.0653]], "relaxed_in": "r²SCAN", "starting_structure": "a calculated one from the Materials Project"}, "ground_state": {"method": "r²SCAN", "program": "dft", "energy_above_hull_meV_per_atom": 0, "magnetic_order": "ferromagnetic", "kind_of_order_is_decided_in_this_method": false}, "notes_on_the_results": {"notes": ["The lines' areas aren't calculated. The DFT code gives a magnet's only in a GGA, and in PBEsol without a U this one has no gap, or almost none.", "Its stability away from Γ isn't settled.", "The first run for the vibrations ended in a higher state of the electrons than the relaxed crystal's, and counts only in this record's times. It was repeated from electrons that have the relaxed crystal's energy.", "The remaining notes are on the crystal's structure and ground state.", "The magnetic order is undecided, since the lowest states are too close to rank with confidence.", "The magnetic order is in doubt, since the runs that ranked the orders may have filled the orbitals differently."]}, "run_times": {"this_property": ["r²SCAN finite-difference Γ-point phonons with their ground state (10 atoms, 189 k-points, spin-polarised): 14 min on 16 vCPUs (AMD EPYC).", "r²SCAN finite-difference Γ-point phonons with their ground state, after 2 single points that found their start (10 atoms, 189 k-points, spin-polarised): 14 min on 16 vCPUs (Intel Xeon).", "PBEsol single point (10 atoms, 48 k-points, spin-polarised): 16 s on 4 vCPUs (Intel Xeon).", "Together these used 7.5 vCPU-hours."]}}